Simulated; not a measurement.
{"formula": "FeNb3(PO4)6", "space_group": "R3", "property": "surface energy and band edges", "of": {"face": "(1 0 -1 4)", "terminations": ["half a plane of O, with 2 O at 0.61 Å, half a plane of P at 0.83 Å, O at 1.70 Å, half a plane of O at 1.80 Å and 2 P at 2.13 Å beneath it as cut", "half a plane of O, with O at 0.21 Å, 2 O at 0.72 Å, half a plane of P at 0.95 Å, half a plane of O at 1.84 Å and 2 P at 2.20 Å beneath it as cut"]}, "method": {"name": "r²SCAN+U (U = 2.5 eV on Fe) on a slab, with HSE06 for the band edges that are marked so", "program": "dft"}, "notes": ["The cut isn't flat, but goes round some atoms.", "The cut breaks 4.6 Nb–O (1.95 to 1.99 Å) and 2.8 Fe–O (1.98 to 2.01 Å) bonds per nm², for the two new faces together.", "The slab's two sides differ, so its energy and stress are their means, and any pair of numbers is in the order of the terminations.", "With a U, the d or f electrons at a face may have several states, and no other was sought.", "The slab is bare and stoichiometric. A learned potential (PET-OMat) chose its cut and starting positions, from which r²SCAN+U relaxed it, with its middle held.", "The remaining notes are on the crystal's structure and ground state.", "In our tests on oxides, the gap in r²SCAN with a U missed measured ones by 0.5 eV on average, and was about as often too wide as too narrow.", "r²SCAN+U can choose the wrong magnetic order, or give one to a crystal that really has none."], "caution": "Some of these results are doubtful; see the notes after them.", "values": {"mean_surface_energy_J_per_m2": null, "ionisation_energy_eV": null, "electron_affinity_eV": null}, "structure": {"cell": {"a": 8.647, "c": 22.244}, "sites": [["Fe", "3a", 0, 0, 0.0007], ["Nb", "3a", 0, 0, 0.2182], ["Nb", "3a", 0, 0, 0.5], ["Nb", "3a", 0, 0, 0.7164], ["P", "9b", 0.003, 0.2796, 0.1066], ["P", "9b", 0.0045, 0.7178, 0.6092], ["O", "9b", 0.0122, 0.8233, 0.5524], ["O", "9b", 0.0465, 0.2087, 0.7639], ["O", "9b", 0.0523, 0.2092, 0.0532], ["O", "9b", 0.0179, 0.824, 0.2671], ["O", "9b", 0.1519, 0.474, 0.1183], ["O", "9b", 0.1615, 0.4722, 0.8311], ["O", "9b", 0.1743, 0.7093, 0.3298], ["O", "9b", 0.1753, 0.7171, 0.6167]], "relaxed_in": "r²SCAN+U (U = 2.5 eV on Fe)", "starting_structure": "a calculated one from the Materials Project", "slab": {"atoms": 170, "thickness_A": 22.3, "surface_cell": {"a": 8.65, "b": 12.44, "gamma": 90.0}}}, "ground_state": {"method": "r²SCAN+U", "program": "dft", "energy_above_hull_meV_per_atom": 0, "magnetic_order": "ferromagnetic", "kind_of_order_is_decided_in_this_method": false}, "notes_on_the_results": {"notes": ["The slab, or the cell that it's set against, may not have kept the crystal's state of spins and orbitals, since the slab has under a quarter of that cell's gap. So its figures are unreliable, and none is given as a value.", "The remaining notes are on the crystal's structure and ground state.", "The magnetic order is undecided, since the lowest states are too close to rank with confidence. The spins lie 8.6 Å or more apart and hardly couple, so they would be paramagnetic at all but the lowest temperatures."], "on_the_method": {"known_error": "None applies, since it gives no value."}}, "run_times": {"this_property": ["The learned potential PET-OMat, first guess at the structure, which DFT may not use (34 atoms): 17 s on 4 vCPUs (AMD EPYC).", "The learned potential PET-OMat, screening and relaxations of candidate slabs, 7 runs: from 7 s (at most 96 atoms) to 11 min (at most 200 atoms, 11 faces) on 16 vCPUs, summing to 29 min.", "r²SCAN+U single point, 28 runs (spin-polarised): from 31 s (34 atoms, 36 k-points) to 48 min (102 atoms, 49 k-points, cell with vacuum) on 16 vCPUs, summing to 4.8 h.", "r²SCAN+U single point, 4 runs (170 atoms, 35 k-points, spin-polarised, cell with vacuum): 27 to 47 min each on 32 vCPUs (Intel Xeon), summing to 2.4 h.", "r²SCAN+U relaxation in a fixed cell, 9 runs (spin-polarised, cell with vacuum): from 3.6 min (68 atoms, 4 k-points, 12 steps) to 25 min (102 atoms, 25 k-points, 9 steps) on 16 vCPUs, summing to 1.8 h.", "r²SCAN+U relaxation in a fixed cell (170 atoms, 15 k-points, spin-polarised, cell with vacuum, 6 steps): 26 min on 32 vCPUs (Intel Xeon).", "r²SCAN+U single point with band energies, 3 runs (spin-polarised, cell with vacuum): from 8.7 min to 26 min (both of those: 170 atoms, 12 k-points, bands at 17 k-points) on 16 vCPUs, summing to 58 min.", "r²SCAN+U single point with band energies (34 atoms, 16 k-points, bands at 1 k-point, spin-polarised): 32 s on 4 vCPUs (Intel Xeon).", "r²SCAN+U single point with band energies (170 atoms, 35 k-points, bands at 17 k-points, spin-polarised, cell with vacuum): 34 min on 32 vCPUs (Intel Xeon).", "HSE06 single point with band energies (34 atoms, 16 k-points, bands at 4 k-points, spin-polarised): 4.4 min on 16 vCPUs (Intel Xeon).", "HSE06 single point, 4 runs (spin-polarised, cell with vacuum): from 6.7 min (102 atoms, 4 k-points) to 19 min (68 atoms, 9 k-points) on 16 vCPUs, summing to 55 min.", "Together these used 253 vCPU-hours.", "These runs were for 5 cuts of its faces together."]}}